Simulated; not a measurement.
{"formula": "BaMn2Si2O7", "space_group": "C2/c", "property": "magnetic ground state among collinear orders", "method": {"name": "r²SCAN+U (U = 1.7 eV on Mn)", "program": "dft", "known_error": "On oxides and halides with a U in our tests, it told rightly whether a magnet has a net moment or is an antiferromagnet in 158 of 184, missed measured ordered moments by 0.3 μB on average, and gave an order to 10 of 11 that really have none. Its competing phases and elements may have used one too. Put on one zero, their energies agreed within 0.13 meV per atom in nine of ten, but about one magnetic run in fifty ended in another state."}, "notes": ["The moments are spins alone, and a site's is that within a sphere whose radius is about 0.4 of its atom's shortest bond.", "A label such as Mn1 counts that element's sites, in the structure's order.", "In our tests on oxides of divalent Mn or Ni, the gap in r²SCAN with a U was mostly too narrow, by up to 1.8 eV."], "caution": "Some of these results are doubtful; see the notes after them.", "values": {"magnetic_order": "ferrimagnetic", "kind_of_order_is_decided_in_this_method": true, "net_moment_μB_per_formula_unit": 0.0, "site_moments_μB": {"Mn1": 4.15, "Mn2": 4.07, "Mn3": -4.07, "O5": 0.03, "O6": 0.05, "O7": -0.05}, "list_of_orders": [{"order": "spins opposed in all of the Mn3–Mn3 pairs at 3.21 Å, all of the Mn2–Mn3 pairs at 3.40 Å, all of the Mn1–Mn3 pairs at 3.65 Å and none of the Mn1–Mn2 pairs at 5.95 Å", "energy_meV_per_magnetic_atom": -17.5}, {"order": "spins opposed in none of the Mn3–Mn3 pairs at 3.21 Å, all of the Mn2–Mn3 pairs at 3.40 Å, all of the Mn1–Mn3 pairs at 3.65 Å and all of the Mn1–Mn2 pairs at 5.95 Å", "energy_meV_per_magnetic_atom": -17.5}, {"order": "the ground state's order (spins opposed in none of the Mn3–Mn3 pairs at 3.21 Å, all of the Mn2–Mn3 pairs at 3.40 Å, all of the Mn1–Mn3 pairs at 3.65 Å and none of the Mn1–Mn2 pairs at 5.95 Å)", "energy_meV_per_magnetic_atom": -17.5}, {"order": "parallel spins", "energy_meV_per_magnetic_atom": 0}]}, "structure": {"cell": {"a": 7.306, "b": 12.991, "c": 14.007, "beta": 90.17}, "sites": [["Ba", "8f", 0.1972, 0.0168, 0.1212], ["Mn", "4e", 0, 0.2295, 0.25], ["Mn", "4e", 0, 0.7697, 0.25], ["Mn", "8f", 0.0328, 0.2334, 0.5094], ["Si", "8f", 0.1732, 0.3986, 0.6199], ["Si", "8f", 0.214, 0.3781, 0.1349], ["O", "8f", 0.0085, 0.3263, 0.8655], ["O", "8f", 0.0853, 0.2778, 0.1149], ["O", "8f", 0.087, 0.4831, 0.1207], ["O", "8f", 0.117, 0.1091, 0.9386], ["O", "8f", 0.1731, 0.1115, 0.2982], ["O", "8f", 0.2226, 0.1334, 0.7541], ["O", "8f", 0.2477, 0.3663, 0.5149]], "relaxed_in": "r²SCAN+U (U = 1.7 eV on Mn)", "starting_structure": "a calculated one from the Materials Project"}, "ground_state": {"method": "r²SCAN+U", "program": "dft", "energy_above_hull_meV_per_atom": 0}, "notes_on_the_results": {"notes": ["By their coarse meshes of k-points, the list's energies can be several meV off.", "Spins are parallel out to 3.21 Å, and opposed in all of the Mn2–Mn3 pairs at 3.38 Å and in all of the Mn1–Mn3 pairs at 3.64 Å.", "This is the lowest state found from 54 collinear starts. The list's distances and energies, per Mn, are from rougher runs with fewer k-points, on the structure relaxed from parallel spins. With the two compared states relaxed and with the full k-points, this state lies 18.4 meV per Mn below parallel spins. The order that is lowest in the list has no final run to set against this one, so the pattern of the opposed spins is in doubt. The list leaves out further states, from −17.4 up."]}}